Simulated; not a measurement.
{"formula": "Pt2As2O7", "space_group": "Fd-3m", "property": "electric field gradients and quadrupole couplings", "method": {"name": "r²SCAN", "program": "dft", "known_error": "In our tests on 74 crystals, 83 quadrupole couplings of various elements lay typically 10% from the measured ones, and within 25% four times in five, though small ones can be far off."}, "notes": ["The gradients are for atoms at rest. Vzz is the tensor's principal value of largest size. A coupling is the size of eQVzz/h, for the isotope's tabulated quadrupole moment Q (Stone, IAEA, INDC(NDS)-0833, 2021). A site's number counts its element's sites in the structure's order.", "Spin–orbit coupling is left out, which can move the gradients at and beside Pt. In our tests it moved some heavy elements' by next to nothing, and Bi's in Bi₂Se₃ by over half.", "The remaining notes are on the crystal's structure and ground state.", "In our tests on compounds of Rh, Ir, Pd, Pt or Au with oxygen or a halogen, the gap in r²SCAN was typically 30 to 50% narrower than HSE06's, which may itself be too wide.", "With spin–orbit coupling a gap in r²SCAN is usually too narrow, so it needn't be nearer the real one than the gap without."], "caution": "Some of these results are doubtful; see the notes after them.", "structure": {"origin_choice": 2, "cell": {"a": 9.995}, "sites": [["Pt", "16c", 0, 0, 0], ["As", "16d", 0.5, 0.5, 0.5], ["O", "8b", 0.375, 0.375, 0.375], ["O", "48f", 0.3411, 0.125, 0.125]], "relaxed_in": "r²SCAN", "starting_structure": "a guess, made by putting other elements into another crystal's structure, and relaxing or resizing it with learned potentials"}, "values": {"sites": {"Pt": {"Vzz_1e21_V_per_m2": null}, "As": {"Vzz_1e21_V_per_m2": -1.1, "asymmetry": 0.0, "Vzz_axis": "along ⟨111⟩ (towards a neighbouring O)", "isotope": "75As", "quadrupole_coupling_size_MHz": 8.3, "highest_NQR_line_MHz": 4.15}, "O1": {"Vzz_1e21_V_per_m2": 0.0}, "O2": {"Vzz_1e21_V_per_m2": -9.5, "asymmetry": 0.82, "isotope": "17O", "quadrupole_coupling_size_MHz": 5.88, "highest_NQR_line_MHz": 1.6}}}, "ground_state": {"method": "r²SCAN", "program": "dft", "energy_above_hull_meV_per_atom": 286, "magnetic_order": "none"}, "notes_on_the_results": {"notes": ["In 10²¹ V/m², Vzz comes out as +8.44 (asymmetry 0.00) at Pt. That isn't given as a value, since it's what is left of large parts that cancel, on which our codes have disagreed.", "Among the atoms of As, Vzz lies along 4 different directions.", "By Löwdin's projections, As's p orbital along the axis of Vzz holds 0.61 electrons, and the two across it 0.63 each on average. These counts move charge from anions to cations, so they compare only between sites with like neighbours, and to about 0.03 electron. In our tests an imbalance of under 0.2 electron followed the gradient poorly.", "Where the asymmetry is near 1, Vzz's sign and axis say little."]}, "run_times": {"this_property": ["r²SCAN single point with electric field gradients (22 atoms, 6×6×6 k-mesh): 10 s on 4 vCPUs (AMD EPYC).", "r²SCAN single point (22 atoms, 6×6×6 k-mesh): 22 s on 4 vCPUs (AMD EPYC).", "Together these used 2.1 vCPU-minutes."]}}